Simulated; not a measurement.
{"formula": "Ac2O(CN2)2", "space_group": "C2/c", "property": "refractive index and optical absorption", "method": {"name": "r²SCAN by independent particles, moved to HSE06's gap, without excitons, local fields, phonons or spin–orbit coupling", "program": "dft", "known_error": "In our tests on 54 crystals with direct gaps over 1.2 eV, it missed the refractive index measured below the gap by 3% on average, while Abbe numbers were about a quarter too high, and absorption near the edge was often only half the measured."}, "notes": ["Local fields, which are strong in a molecule or a molecular ion, would lower the index most along its bonds, and can halve the birefringence, though they hardly changed a carbonate's.", "Coordinates of k are in the reciprocal axes of the conventional cell.", "The remaining notes are on the crystal's structure and ground state.", "The gap in r²SCAN is typically 20 to 30% too narrow, by our tests."], "values": {"refractive_index_at_long_wavelengths": 2.01, "electronic_permittivity": 4.05, "refractive_index_at_589_nm": 2.05, "refractive_index_at_589_nm_by_polarisation": {"at 34° from a": 1.88, "along b": 2.05, "at 49° from c": 2.22}, "birefringence_at_long_wavelengths": 0.311, "birefringence_at_589_nm": 0.34, "abbe_number": 34, "onset_of_direct_absorption_at_1_per_μm_eV": 5.13, "onset_above_band_gap_eV": 0.29, "onset_of_direct_absorption_at_10_per_μm_eV": 5.42, "direct_absorption_at_589_nm_per_μm": 0, "efficiency_of_an_ideal_solar_cell_0.5_μm_thick_by_direct_absorption_percent": 0.0}, "structure": {"cell": {"a": 14.002, "b": 6.484, "c": 6.274, "beta": 105.42}, "sites": [["Ac", "8f", 0.1016, 0.215, 0.0771], ["C", "8f", 0.1511, 0.2719, 0.6124], ["O", "4e", 0, 0.9766, 0.25], ["N", "8f", 0.0916, 0.3795, 0.478], ["N", "8f", 0.2066, 0.1583, 0.7466]], "relaxed_in": "r²SCAN", "starting_structure": "a guess, made by putting other elements into another crystal's structure, and relaxing or resizing it with learned potentials"}, "ground_state": {"method": "r²SCAN", "program": "dft", "energy_above_hull_meV_per_atom": 0, "magnetic_order": "none"}, "notes_on_the_results": {"notes": ["Every transition is moved up by 0.78 eV, which makes the least direct gap 5.10 eV, as in HSE06. The band gap in HSE06 is 4.84 eV, and without phonons nothing is absorbed between the two.", "The transition across r²SCAN's least direct gap, at a point near k = (0.33, 0, −0.42), is weak: its Kane energy 2|p|²/m is 0.17 eV, as a mean over polarisations. The first transition at that point whose mean Kane energy is 1 eV or more lies 1.19 eV higher.", "Some polarisation reaches 1 per μm at 5.11 eV, and at 5.53 eV all of them do, a spread of 0.42 eV. The first polarisation lies at 46° from c and the last at 26° from a, 85° apart.", "Up to 12 eV, the mean ε₂, smoothed by 0.1 eV, has peaks of 5.8 at 7.3 eV and 4.7 at 11.0 eV.", "Spin–orbit coupling, which is left out, narrows the band gap by 0.07 eV, but hardly changes the least direct one.", "The onsets share the error of HSE06's gap. In our tests on crystals other than halides to which it gave 4 to 6 eV, HSE06 missed 14 measured band gaps by 0.4 eV on average, nearly always too narrow, and 28 edges of absorption by as much, either way."]}, "run_times": {"this_property": ["HSE06 single point with band energies (18 atoms, 24 k-points, bands at 8 k-points): 12 s on 16 vCPUs (AMD EPYC).", "r²SCAN single point with independent-particle optics, 2 runs (18 atoms, 60 k-points): 42 s (1 k-point for the optics, 81 empty bands) and 14 min (106 empty bands, k·p interpolation between the k-points) on 4 vCPUs (Intel Xeon).", "Together these used 61 vCPU-minutes."]}}